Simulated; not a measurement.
{"formula": "CsTiF4", "space_group": "P4/nmm", "property": "electric field gradients and quadrupole couplings", "method": {"name": "r²SCAN+U (U = 1.4 eV on Ti)", "program": "dft", "known_error": "In our tests on 74 crystals, none a known magnet or with a U, 83 quadrupole couplings lay typically 10% from the measured ones, but small ones can be far off, and in four salts with nearly degenerate d orbitals Fe's Mössbauer splittings were mostly 1.6 to 3 times too large."}, "notes": ["The gradients are for atoms at rest. Vzz is the tensor's principal value of largest size. A coupling is the size of eQVzz/h, for the isotope's tabulated quadrupole moment Q (Stone, IAEA, INDC(NDS)-0833, 2021). A site's number counts its element's sites in the structure's order.", "The gradients are those of the magnetic state, whose order, uneven filling of the orbitals or slight distortion can give a site a gradient or an asymmetry that the structure's symmetry forbids. Where it makes a site's atoms differ, the largest is given. An NQR line leaves out the hyperfine field of that order, which would split it.", "The remaining notes are on the crystal's structure and ground state.", "In our tests on five chlorides and bromides, the gap in r²SCAN with a U was up to 1.5 eV too narrow. We have tested no fluoride, whose gap may be several eV too narrow.", "r²SCAN+U can choose the wrong magnetic order, or give one to a crystal that really has none.", "A U can give moments to a compound with one d electron that really has none, as it does the metal SrVO₃, and VO₂, whose ions really pair."], "caution": "The crystal's structure or ground state is in some doubt; see the notes after the results.", "values": {"sites": {"Cs1": {"Vzz_1e21_V_per_m2": 0.72, "asymmetry": 0.0, "isotope": "133Cs", "quadrupole_coupling_size_MHz": 0.06, "highest_NQR_line_MHz": 0.013}, "Cs2": {"Vzz_1e21_V_per_m2": -6.22, "asymmetry": 0.0, "isotope": "133Cs", "quadrupole_coupling_size_MHz": 0.516, "highest_NQR_line_MHz": 0.111}, "Ti": {"Vzz_1e21_V_per_m2": 2.29, "asymmetry": 0.03, "Vzz_axis": "towards a neighbouring F", "isotope": "49Ti", "quadrupole_coupling_size_MHz": 13.7, "highest_NQR_line_MHz": 2.93}, "F1": {"Vzz_1e21_V_per_m2": 7.92, "asymmetry": 0.45}, "F2": {"Vzz_1e21_V_per_m2": 2.65, "asymmetry": 0.13}}}, "structure": {"origin_choice": 2, "cell": {"a": 7.994, "c": 6.478}, "sites": [["Cs", "2a", 0.75, 0.25, 0], ["Cs", "2c", 0.25, 0.25, 0.0618], ["Ti", "4e", 0, 0, 0.5], ["F", "8i", 0.25, 0.5047, 0.4389], ["F", "8j", 0.0369, 0.0369, 0.7848]], "relaxed_in": "r²SCAN+U (U = 1.4 eV on Ti)", "starting_structure": "a measured one from the Crystallography Open Database"}, "ground_state": {"method": "r²SCAN+U", "program": "dft", "energy_above_hull_meV_per_atom": 0, "magnetic_order": "antiferromagnetic"}, "notes_on_the_results": {"notes": ["Among the atoms of Ti, Vzz lies along 4 different directions.", "The remaining notes are on the crystal's structure and ground state.", "The electrons with a U may settle in several states, and this is the lowest that a search found in this cell."]}, "run_times": {"this_property": ["r²SCAN+U single point with electric field gradients (24 atoms, 96 k-points, spin-polarised): 34 s on 16 vCPUs (AMD EPYC)."]}}